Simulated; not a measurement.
{"formula": "AcBi2O4At", "space_group": "P4/mmm", "property": "relaxed structure and formation energy", "method": {"name": "r²SCAN", "program": "dft", "known_error": "On oxides and halides in our tests, it missed measured formation enthalpies by 0.07 eV per atom and volumes by 1% on average."}, "notes": ["A learned potential took the relaxation's first steps, and DFT finished it. No distortion of lower symmetry was looked for, except any that an order of spins or orbitals brings, so the crystal may be unstable against one.", "The values with spin–orbit coupling rest on a further run, with no atom moved. All the others leave it out. In our tests on four compounds of Pb, formation energies lay 0.12 eV per atom below measured enthalpies on average without the coupling, and 0.03 below with it.", "The hull is built from a list of measured and predicted phases of these elements, in the same method. Most of those were relaxed by a learned potential and then loosely by DFT, which in a few left the potential's cell as it was.", "Our list of phases has no other structure of this formula, so none was compared.", "Nearly all the compounds of At from which the hull is built are copies of like elements' compounds, so a missing competing phase is likelier than usual.", "Spin–orbit coupling, left out unless a result names it, is strong in At. In our r²SCAN tests it raised four astatides' formation energies by 0.2 eV per At atom, lowered KAtF₄'s by as much, and narrowed the astatides' gaps by up to 0.9 eV.", "Its two gaps alone don't show whether spin–orbit coupling has inverted the bands.", "With spin–orbit coupling a gap in r²SCAN is usually too narrow, unless the bands are inverted, so it needn't be nearer the real one than the gap without."], "values": {"formation_energy_eV_per_atom": -1.976, "energy_above_hull_meV_per_atom": 0, "band_gap_eV": 0.77, "gap_is_direct": false, "least_direct_gap_eV": 1.24, "density_g_per_cm3": 9.16, "volume_Å3_per_atom": 20.82, "magnetic_order": "none", "formation_energy_with_spin_orbit_eV_per_atom": -1.845, "band_gap_with_spin_orbit_eV": 0.2, "least_direct_gap_with_spin_orbit_eV": 0.2, "dimensions_of_bonding": 3, "is_polar": false, "nearest_neighbours_Å": {"Bi–O": 2.28, "Ac–O": 2.58, "Bi–At": 3.76}, "neighbours": {"Bi": "4 O at 2.28 Å and 4 At at 3.76 Å", "Ac": "8 O at 2.58 Å [AcO₈ cube]", "O": "2 Bi at 2.28 Å (127° apart) and 2 Ac at 2.58 Å", "At": "8 Bi at 3.76 Å"}, "shortest_distances_of_other_pairs_Å": {"Bi–Ac": 3.89}, "lowest_mixture_of_other_formulas": [{"formula": "Ac3Bi5O12", "space_group": "I-43m", "share_of_atoms": 0.455, "formation_energy_eV_per_atom": -2.236, "structure_is_by_analogy": true}, {"formula": "Bi4O5At2", "space_group": "P2_1", "share_of_atoms": 0.375, "formation_energy_eV_per_atom": -1.138, "structure_is_by_analogy": true}, {"formula": "AcOAt", "space_group": "P4/nmm", "share_of_atoms": 0.171, "formation_energy_eV_per_atom": -2.944, "structure_is_by_analogy": true}], "energy_above_that_mixture_meV_per_atom": -31}, "structure": {"cell": {"a": 4.073, "c": 10.04}, "sites": [["Bi", "2g", 0, 0, 0.2597], ["Ac", "1c", 0.5, 0.5, 0], ["O", "4i", 0, 0.5, 0.1578], ["At", "1d", 0.5, 0.5, 0.5]], "relaxed_in": "r²SCAN", "before_relaxation": {"source": "a guess, made by putting other elements into another crystal's structure, with its cell estimated from like compounds, by learned potentials and a fit to DFT's volumes", "space_group": "P4/mmm", "cell": {"a": 4.106, "c": 9.984}, "sites": [["Bi", "2g", 0, 0, 0.2576], ["Ac", "1c", 0.5, 0.5, 0], ["O", "4i", 0, 0.5, 0.1549], ["At", "1d", 0.5, 0.5, 0.5]]}}, "notes_on_the_results": {"notes": ["Through its 4 O, Bi shares edges with 4 Ac, and corners with 4 Bi (Bi–O–Bi 127°). Through its 8 O, Ac shares edges with 8 Bi and 4 Ac. That count leaves out At.", "The formation energy is relative to rhombohedral Bi, fcc Ac, O₂ molecules and solid At₂ (a calculated form, as the solid has never been made).", "The relaxed crystal is itself among the listed phases, one built by analogy with a form of LaBi₂O₄I.", "Astatine and actinium have no stable isotopes, so this crystal is radioactive.", "No moments survive from a start with parallel spins.", "The band gap is indirect, from X to Γ. The least direct gap lies at Γ.", "At its size, the gap in r²SCAN is typically 20 to 40% too narrow, by our tests, and can be under half the real one."]}, "run_times": {"relaxation_and_ground_state": ["The learned potential PET-MAD, first guess at the structure, which DFT may not use (8 atoms): 18 s on 4 vCPUs (AMD EPYC).", "r²SCAN single point, 3 runs (8 atoms): from 6 s (256 k-points) to 9 s (64 k-points, spin-polarised) on 4 vCPUs, summing to 23 s.", "r²SCAN relaxation, 2 runs (8 atoms): 17 s (256 k-points, 2 steps) and 31 s (100 k-points, 10 steps) on 4 vCPUs (AMD EPYC).", "r²SCAN single point with band energies, 3 runs (8 atoms, 128 k-points): from 5 s (bands at 10 k-points) to 18 s (bands at 102 k-points) on 4 vCPUs (AMD EPYC), summing to 32 s.", "r²SCAN+SOC single point with band energies (8 atoms, 72 k-points, bands at 11 k-points): 45 s on 4 vCPUs (AMD EPYC).", "r²SCAN+SOC single point with band energies (8 atoms, 72 k-points, with a search for the band edges over many further k-points): 72 s on 16 vCPUs (Intel Xeon).", "Together these used 30 vCPU-minutes."]}}